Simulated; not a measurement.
{"formula": "Li2In2SiS6", "space_group": "Cc", "property": "an insulator's quasiparticle gap, as photoemission measures it", "method": {"name": "a repeat of G₀W₀, starting from the crystal as relaxed in r²SCAN", "program": "VASP 6.6.1", "settings": {"start": "r²SCAN"}, "as_run": ["G₀W₀ was repeated only on a coarser k-mesh and with the smaller bases, with no estimate of the repeat's own error. The corrections for finer meshes and for the largest basis are our DFT code's in both results, and are unchecked."], "by_quantity": ["band gap, least direct gap: G₀W₀ from r²SCAN"], "the_first_calculation_in_general": "One step of many-body perturbation theory corrects a starting functional's band edges for screened exchange and correlation. Excitons, phonons and spin–orbit coupling, which usually lower absorption edges, are left out. Started from r²SCAN it averaged 0.1 eV above 24 simple solids' measured gaps, and started from HSE06 0.3, scattering by 0.2. From r²SCAN, shallow filled d levels left gaps too narrow, by 1.4 eV in CuCl and 0.5 in ZnO, probably partly because our basis is incomplete. Our DFT code calculates the quasiparticle levels. Our own scripts extrapolate them in plane waves and k-points, interpolate the corrections onto the crystal's denser bands, and for heavy atoms may estimate spin–orbit coupling from its effect in r²SCAN.", "caveats": ["Those differ slightly, which adds to the error of any difference between the runs, and can by itself fail a check."]}, "notes": ["VASP repeated G₀W₀ from r²SCAN on the ground state's structure, with its own PAW files, on 3 k-points. VASP also repeated the runs that extrapolate the basis, up to a cutoff of 165 eV in the screening, on a coarse mesh. The corrections for finer meshes and higher cutoffs are our DFT code's."], "caution": "Some of these results are doubtful; see the notes after them.", "structure": {"cell": {"a": 12.17, "b": 7.077, "c": 12.15, "beta": 110.04}, "sites": [["Li", "4a", 0, 0.101, 0], ["Li", "4a", 0.2082, 0.2937, 0.6599], ["In", "4a", 0.0218, 0.4022, 0.3093], ["In", "4a", 0.344, 0.0694, 0.0046], ["Si", "4a", 0.2741, 0.2322, 0.2483], ["S", "4a", 0.0159, 0.2545, 0.4916], ["S", "4a", 0.2007, 0.2563, 0.0638], ["S", "4a", 0.2065, 0.0142, 0.7998], ["S", "4a", 0.2259, 0.4768, 0.3226], ["S", "4a", 0.3953, 0.2293, 0.6189], ["S", "4a", 0.4587, 0.2428, 0.3046]], "relaxed_in": "r²SCAN", "starting_structure": "a measured one from the Crystallography Open Database"}, "values": {"band_gap_by_G₀W₀_from_r²SCAN_in_eV": 3.92, "least_direct_gap_by_G₀W₀_from_r²SCAN_in_eV": 3.92, "excess_of_the_least_direct_gap_over_the_band_gap_by_G₀W₀_from_r²SCAN_in_eV": 0}, "notes_on_the_results": {"notes": ["Band gap by G₀W₀: 3.92 eV with VASP's runs in place of those of our DFT code, against 3.89 from our DFT code alone.", "G₀W₀ was repeated only on a coarser k-mesh and with the smaller bases, with no estimate of the repeat's own error. The corrections for finer meshes and for the largest basis are our DFT code's in both results, and are unchecked."]}, "run_times": {"this_calculation": ["VASP, G₀W₀@r²SCAN quasiparticle energies with their ground state, 2 runs (22 atoms, 3 k-points): 24 min (1,200 bands, 100 eV screening cutoff) and 27 min (1,296 bands, 105 eV screening cutoff) on 16 vCPUs.", "VASP, G₀W₀@r²SCAN quasiparticle energies with their ground state (22 atoms, 3 k-points, 2,460 bands, 165 eV screening cutoff): 42 min on 60 vCPUs (AMD EPYC).", "Together these used 55 vCPU-hours."]}}